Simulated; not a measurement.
{"material": "Ir(001) on Ga₂O₃(11−20) (corundum structure)", "family": "metal films on oxides and halides", "design": {"metal": "Ir(001)", "substrate": "alpha-Ga2O3(11-20)"}, "interface": "Ir(001) on Ga₂O₃(11−20) (corundum structure)", "metal_structure": "fcc", "model": "A clean film on a clean face, at 0 K. It is strained to a common cell with at least six of its atoms to a layer, and never to a smaller one or a multiple of that, even where the two lattices match, so it usually meets the face at many different sites. The work of adhesion is the work to part them, or twice the metal's surface energy if that is less. The contact angle follows from it by the Young–Dupré equation.", "method": "r²SCAN+rVV10 with PAW at 450 eV, in the DFT code. The learned potential PET-MAD searched for the face's reconstruction and the film's placing, and DFT relaxed the lowest that it found, with the ceramic's lower half held and the film's outer layers rigid. There is no dipole correction. Each material's crystal and surface energy, and an insulator's band edges, were calculated once beforehand, and aren't among this design's timed runs.", "check_against_measurements": {"summary": "The work of adhesion was compared with published wetting, mostly read at second hand (Harding 1970, Ogino 1973, Li 1992, Gladkikh 2015, and others). Nearly all is of liquid drops, whose works were divided by 0.78, the median ratio of the liquids' measured tensions to the calculated surface energies. On 46 pairs, changes were 0.73 J/m² off, against 0.84 for predicting none, but changes of substrate alone were no better than predicting none, and Fe, Co and Ni on silica came out about 1 J/m² too low. So the least change is supported only for a change of metal. A single contact angle, fitted to all pairs, does better, at 0.60. Pairs that reacted in the laboratory were left out, though some are allowed here, such as Ti on MgO. The angle was not scored, and the height and the barrier are unchecked. Three pairs that were found later, on Y₂O₃ and BaTiO₃, were missed by 0.4 to 0.6 J/m², and leave those figures nearly as they are. Only 16 of the listed crystals were compared, so the rest are unchecked, as are films of Sb, Bi and compounds.", "properties": {"work of adhesion": {"bar": "missed, with an error in a change of 0.73 J/m² where at most 0.45 was allowed, and 73% of signs right where 80% were needed", "least_change_taken_as_resolved": "0.8 J/m²"}}, "failed": {"a work of adhesion's change between two substrates": "an error in a change of 0.68 J/m², against a bar of 0.45 and 0.60 for predicting no change"}}, "warnings": ["A barrier below about 1 eV may be no barrier at all, since r²SCAN's Fermi level stops near its own conduction edge, which lies up to 0.8 eV below HSE06's."], "work_of_adhesion_J_per_m2": 1.98, "work_to_part_J_per_m2": 1.98, "work_to_part_before_sides_relax_J_per_m2": 3.17, "work_to_part_by_PET_MAD_J_per_m2": 1.23, "contact_angle_degrees": 116, "metal_surface_energy_J_per_m2": 3.55, "ceramic_surface_energy_mean_of_both_faces_J_per_m2": 1.89, "first_layer_above_highest_ceramic_atom_angstrom": 1.75, "first_layer_to_nearest_ceramic_atom": {"Ir–O": {"least_angstrom": 2.07, "mean_angstrom": 2.42}, "Ir–Ga": {"least_angstrom": 2.43, "mean_angstrom": 2.95}}, "in_the_top_angstrom_of_a_cell_of_the_bare_face": "3 O and 4 Ga", "area_angstrom2": 77.0, "film_principal_strains": [0.0088, -0.0563], "angle_as_laid_between_film_shortest_in_plane_bond_and_face_shortest_repeat_degrees": 14.9, "k_mesh": [3, 3, 1], "electron_barrier_with_HSE06_edges_eV": 0.93, "ceramic_HSE06_gap_on_its_mesh_eV": 4.76, "barrier_range_over_the_middle_atoms_eV": 0.43, "barrier_definition": "The bulk's HSE06 conduction edge, lined up on the electrostatic potential at the slab's middle atoms, less the slab's r²SCAN+rVV10 Fermi level. The range is the span of those atoms' line-ups. That span is between single sites of a thin, relaxed slab, and isn't the mean's error. In 173 test designs the innermost atoms alone moved the mean by at most about 0.25 eV.", "bulk_HSE06_and_r2SCAN_edges_seconds_on_16_CPUs": 32, "structure_relaxed_by_PET_MAD": {"cell_angstrom": [[-6.801, 5.29, 0.0], [-7.752, -5.29, 0.0], [0.0, 0.0, 28.145]], "elements": ["O", "O", "O", "O", "O", "O", "Ga", "Ga", "Ga", "Ga", "Ga", "Ga", "Ga", "Ga", "O", "O", "O", "O", "O", "O", "O", "O", "O", "O", "O", "O", "Ga", "Ga", "Ga", "Ga", "Ga", "Ga", "Ga", "Ga", "O", "O", "O", "O", "O", "O", "O", "O", "O", "O", "O", "O", "Ga", "Ga", "Ga", "Ga", "Ga", "Ga", "Ga", "Ga", "O", "O", "O", "O", "O", "O", "O", "O", "O", "O", "O", "O", "Ga", "Ga", "Ga", "Ga", "Ga", "Ga", "Ga", "Ga", "O", "O", "O", "O", "O", "O", "Ir", "Ir", "Ir", "Ir", "Ir", "Ir", "Ir", "Ir", "Ir", "Ir", "Ir", "Ir", "Ir", "Ir", "Ir", "Ir", "Ir", "Ir", "Ir", "Ir", "Ir", "Ir", "Ir", "Ir", "Ir", "Ir", "Ir", "Ir", "Ir", "Ir", "Ir", "Ir", "Ir", "Ir", "Ir", "Ir", "Ir", "Ir", "Ir", "Ir", "Ir", "Ir", "Ir", "Ir"], "positions_angstrom": [[-2.686, 0.122, 5.504], [-9.963, 0.122, 5.504], [-4.162, 2.652, 5.604], [-4.638, -2.638, 5.604], [-6.798, 3.568, 5.5], [-7.274, -1.722, 5.5], [-2.669, 1.766, 6.456], [-9.946, 1.766, 6.456], [-8.388, -0.619, 6.34], [-1.111, -0.619, 6.34], [-11.469, -0.894, 6.15], [-4.193, -0.894, 6.15], [-6.005, 2.159, 6.355], [-6.481, -3.13, 6.355], [-10.149, -1.77, 7.215], [-2.872, -1.77, 7.215], [-8.414, -3.926, 6.819], [-7.938, 1.364, 6.819], [-5.316, 0.319, 6.999], [-12.593, 0.319, 6.999], [-5.347, 2.706, 8.026], [-5.823, -2.584, 8.026], [-8.029, -0.769, 8.222], [-7.554, 4.52, 8.222], [-2.886, 0.899, 8.183], [-10.162, 0.899, 8.183], [-5.84, 4.209, 8.942], [-6.316, -1.08, 8.942], [-4.634, 1.17, 8.854], [-11.911, 1.17, 8.854], [-8.69, -4.136, 8.789], [-8.215, 1.153, 8.789], [-9.929, -1.094, 8.963], [-2.652, -1.094, 8.963], [-11.702, -0.803, 9.644], [-4.425, -0.803, 9.644], [-6.49, 0.803, 9.644], [-6.966, -4.486, 9.644], [-9.334, -2.645, 9.865], [-8.858, 2.645, 9.865], [-1.836, -0.019, 10.483], [-9.106, -0.014, 10.442], [-4.228, 1.871, 10.697], [-11.47, 1.891, 10.647], [-6.234, 3.474, 10.762], [-6.715, -1.886, 10.679], [-2.479, 1.517, 11.387], [-9.732, 1.532, 11.32], [-8.445, -1.557, 11.348], [-7.983, 3.783, 11.477], [-12.131, -1.487, 11.441], [-4.841, -1.521, 11.372], [-6.054, 1.518, 11.426], [-6.533, -3.772, 11.369], [-10.388, -1.891, 12.163], [-3.128, -1.815, 12.168], [-8.27, -3.523, 12.138], [-7.802, 1.908, 12.169], [-5.515, -0.031, 12.304], [-12.609, 0.079, 12.321], [-5.204, 2.673, 13.256], [-5.679, -2.607, 13.174], [-8.08, -0.834, 13.051], [-7.709, 4.381, 13.349], [-2.826, 0.848, 13.194], [-10.071, 0.861, 13.13], [-13.918, -1.487, 14.464], [-6.316, -0.886, 13.802], [-4.184, 1.541, 14.416], [-11.905, 0.98, 13.873], [-8.57, -4.253, 13.835], [-8.422, 1.453, 13.88], [-9.794, -1.163, 13.793], [-2.922, -1.025, 13.876], [-11.189, -0.573, 14.866], [-4.601, -0.42, 14.712], [-7.065, 0.644, 14.81], [-6.85, -4.799, 14.597], [-8.899, -2.518, 14.848], [-9.276, 2.76, 14.963], [-11.524, 4.936, 16.847], [-8.9, 4.167, 16.853], [-6.406, 3.217, 16.86], [-10.864, 7.522, 16.821], [-14.944, 3.405, 16.81], [-12.427, 2.512, 16.924], [-9.907, 1.713, 16.849], [-14.102, 5.955, 16.84], [-8.7, 6.569, 16.122], [-14.049, 0.559, 16.666], [-17.493, 4.546, 16.874], [-12.4, 6.707, 18.765], [-9.803, 5.772, 18.709], [-7.24, 4.786, 18.816], [-4.692, 3.84, 18.804], [-15.807, 5.269, 18.731], [-13.307, 4.306, 18.74], [-10.697, 3.364, 18.797], [-8.118, 2.378, 18.76], [-16.721, 2.877, 18.787], [-14.125, 1.886, 18.848], [-11.514, 0.926, 18.774], [-11.536, 5.028, 20.728], [-8.976, 4.066, 20.728], [-6.416, 3.104, 20.728], [-10.658, 7.432, 20.728], [-14.973, 3.585, 20.728], [-12.413, 2.623, 20.728], [-9.854, 1.662, 20.728], [-14.095, 5.99, 20.728], [-8.098, 6.47, 20.728], [-13.291, 0.219, 20.728], [-17.533, 4.547, 20.728], [-12.377, 6.711, 22.645], [-9.817, 5.749, 22.645], [-7.257, 4.787, 22.645], [-4.698, 3.826, 22.645], [-15.814, 5.268, 22.645], [-13.254, 4.306, 22.645], [-10.695, 3.345, 22.645], [-8.135, 2.383, 22.645], [-16.692, 2.864, 22.645], [-14.132, 1.902, 22.645], [-11.572, 0.94, 22.645]]}, "structure_relaxed_by_DFT": {"cell_angstrom": [[-6.801, 5.29, 0.0], [-7.752, -5.29, 0.0], [0.0, 0.0, 28.145]], "elements": ["O", "O", "O", "O", "O", "O", "Ga", "Ga", "Ga", "Ga", "Ga", "Ga", "Ga", "Ga", "O", "O", "O", "O", "O", "O", "O", "O", "O", "O", "O", "O", "Ga", "Ga", "Ga", "Ga", "Ga", "Ga", "Ga", "Ga", "O", "O", "O", "O", "O", "O", "O", "O", "O", "O", "O", "O", "Ga", "Ga", "Ga", "Ga", "Ga", "Ga", "Ga", "Ga", "O", "O", "O", "O", "O", "O", "O", "O", "O", "O", "O", "O", "Ga", "Ga", "Ga", "Ga", "Ga", "Ga", "Ga", "Ga", "O", "O", "O", "O", "O", "O", "Ir", "Ir", "Ir", "Ir", "Ir", "Ir", "Ir", "Ir", "Ir", "Ir", "Ir", "Ir", "Ir", "Ir", "Ir", "Ir", "Ir", "Ir", "Ir", "Ir", "Ir", "Ir", "Ir", "Ir", "Ir", "Ir", "Ir", "Ir", "Ir", "Ir", "Ir", "Ir", "Ir", "Ir", "Ir", "Ir", "Ir", "Ir", "Ir", "Ir", "Ir", "Ir", "Ir", "Ir"], "positions_angstrom": [[-2.686, 0.122, 5.504], [-9.963, 0.122, 5.504], [-4.162, 2.652, 5.604], [-4.638, -2.638, 5.604], [-6.798, 3.568, 5.5], [-7.274, -1.722, 5.5], [-2.669, 1.766, 6.456], [-9.946, 1.766, 6.456], [-8.388, -0.619, 6.34], [-1.111, -0.619, 6.34], [-11.469, -0.894, 6.15], [-4.193, -0.894, 6.15], [-6.005, 2.159, 6.355], [-6.481, -3.13, 6.355], [-10.149, -1.77, 7.215], [-2.872, -1.77, 7.215], [-8.414, -3.926, 6.819], [-7.938, 1.364, 6.819], [-5.316, 0.319, 6.999], [-12.593, 0.319, 6.999], [-5.347, 2.706, 8.026], [-5.823, -2.584, 8.026], [-8.029, -0.769, 8.222], [-7.554, 4.52, 8.222], [-2.886, 0.899, 8.183], [-10.162, 0.899, 8.183], [-5.84, 4.209, 8.942], [-6.316, -1.08, 8.942], [-4.634, 1.17, 8.854], [-11.911, 1.17, 8.854], [-8.69, -4.136, 8.789], [-8.215, 1.153, 8.789], [-9.929, -1.094, 8.963], [-2.652, -1.094, 8.963], [-11.702, -0.803, 9.644], [-4.425, -0.803, 9.644], [-6.49, 0.803, 9.644], [-6.966, -4.486, 9.644], [-9.334, -2.645, 9.865], [-8.858, 2.645, 9.865], [-1.833, -0.008, 10.455], [-9.104, -0.012, 10.429], [-4.216, 1.845, 10.676], [-11.463, 1.895, 10.608], [-6.241, 3.472, 10.714], [-6.741, -1.887, 10.644], [-2.468, 1.511, 11.402], [-9.738, 1.535, 11.321], [-8.456, -1.556, 11.358], [-7.979, 3.779, 11.446], [-12.134, -1.508, 11.452], [-4.87, -1.529, 11.376], [-6.056, 1.522, 11.451], [-6.521, -3.763, 11.379], [-10.368, -1.917, 12.135], [-3.13, -1.773, 12.113], [-8.269, -3.536, 12.119], [-7.832, 1.912, 12.138], [-5.58, -0.06, 12.279], [-12.607, 0.07, 12.287], [-5.229, 2.647, 13.068], [-5.693, -2.64, 13.044], [-8.122, -0.913, 13.106], [-7.696, 4.405, 13.286], [-2.772, 0.887, 13.263], [-10.072, 0.882, 13.095], [-13.894, -1.504, 14.343], [-6.334, -0.962, 13.831], [-4.305, 1.518, 14.333], [-11.865, 0.98, 13.849], [-8.512, -4.28, 13.831], [-8.44, 1.399, 13.86], [-9.782, -1.348, 13.849], [-2.92, -0.998, 13.81], [-11.312, -0.746, 14.63], [-4.593, -0.443, 14.573], [-6.928, 0.74, 14.632], [-6.823, -4.827, 14.571], [-8.937, -2.752, 14.886], [-9.32, 2.779, 14.874], [-11.623, 5.01, 16.682], [-9.033, 4.09, 16.635], [-6.518, 3.139, 16.666], [-10.821, 7.453, 16.663], [-15.038, 3.624, 16.594], [-12.542, 2.651, 16.686], [-10.051, 1.672, 16.568], [-14.206, 6.022, 16.644], [-8.318, 6.495, 16.586], [-13.454, 0.29, 16.681], [-17.67, 4.562, 16.65], [-12.494, 6.721, 18.557], [-9.925, 5.768, 18.544], [-7.402, 4.827, 18.542], [-4.838, 3.87, 18.553], [-15.94, 5.296, 18.507], [-13.413, 4.331, 18.541], [-10.821, 3.369, 18.575], [-8.233, 2.393, 18.558], [-16.845, 2.907, 18.557], [-14.263, 1.932, 18.571], [-11.665, 0.967, 18.539], [-11.663, 5.054, 20.524], [-9.104, 4.092, 20.524], [-6.544, 3.131, 20.524], [-10.786, 7.458, 20.524], [-15.101, 3.612, 20.524], [-12.541, 2.65, 20.524], [-9.981, 1.688, 20.524], [-14.223, 6.016, 20.524], [-8.226, 6.497, 20.524], [-13.419, 0.245, 20.524], [-17.66, 4.573, 20.524], [-12.504, 6.737, 22.441], [-9.945, 5.775, 22.441], [-7.385, 4.814, 22.441], [-4.825, 3.852, 22.441], [-15.942, 5.294, 22.441], [-13.382, 4.333, 22.441], [-10.822, 3.371, 22.441], [-8.263, 2.409, 22.441], [-16.819, 2.89, 22.441], [-14.26, 1.928, 22.441], [-11.7, 0.967, 22.441]]}, "notes_on_the_results": {"warnings": ["Relaxed from where they part, the two sides would give 2.05 J/m². The work to part is less, since a side lies lower when it's relaxed as it was first made."]}, "run_times": ["search of a film's placings with PET-MAD (124 atoms): 192 s on 16 vCPUs (AMD EPYC).", "r²SCAN+rVV10 relaxation of a slab, 5 runs (44 to 124 atoms): 31 to 1,246 s each on 16 vCPUs (AMD EPYC, Intel Xeon).", "r²SCAN+rVV10 levels of a slab (124 atoms): 72 s on 16 vCPUs (AMD EPYC)."]}